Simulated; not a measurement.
{"title": "Selective deposition: binding and first reactions of Ru(C₆H₆)(chd) [(benzene)(1,3-cyclohexadiene)ruthenium] on bare Pt(111)", "notation": "A star marks what is bound to the surface. C₆H₆ is benzene and chd is 1,3-cyclohexadiene.", "series": [{"series": "Selective deposition: Ru(C₆H₆)(chd) [(benzene)(1,3-cyclohexadiene)ruthenium] on each surface", "what_changes": "the surface"}, {"series": "Selective deposition: each precursor on bare Pt(111)", "what_changes": "the precursor"}], "method": {"slab": "The slab was cut from the bulk crystal, with 4 atomic layers. The lowest 2 are held at the bulk's places. For this record DFT relaxed all but the 32 held atoms of the slab's 64 (Pt₆₄), in a periodic cell of 11.10 by 11.10 Å at 120° (1.07 nm²) that is 27.5 Å high.", "dft": "Plane-wave PAW DFT, with a cutoff of 570 eV (around which the plane waves fade out), a 3×3 mesh of k-points centred on Γ, Gaussian smearing of 0.2 eV and a dipole correction. Each gas is one molecule in a box, at the same cutoff. Structures were converged on r²SCAN+rVV10's own forces, to 0.03 eV/Å unless a doubt says otherwise, by our optimiser, in which a learned potential only chooses the next point. Each energy is then a single point with a search for lower electronic states, magnetic ones included. The values in optB88-vdW, rev-vdW-DF2 and RPBE are such single points on r²SCAN+rVV10's structures, and not those methods' own minima or saddles. RPBE has no dispersion term, so can put a state that dispersion binds, as it does a large adsorbed molecule, far too high.", "search_for_poses": "Poses of the whole molecule were proposed by the learned potential PET-MAD-S 1.6.0 and another learned potential, from 240 starts and by brief heating. DFT relaxed 6 of the lowest. The bound state is the lowest that stayed whole, of those and of the reactions' own starts, and a lower one may exist.", "search_for_reactions": "The sorts of reaction were chosen by rule, from the molecule's groups and the face's sites. Each was searched with the potential PET-MAD (PET-MAD-S 1.6, learned from r²SCAN without spin), with D3(BJ) added, from many docked starts at a few sites of each kind and from the lowest poses, by climbing from half-made bonds and by driving them. DFT followed the likeliest paths of the likeliest sorts, going by their tops and by how firmly their products are held. A product is its own path's, and a lower one may lie at another site. A saddle has a negative curvature in DFT, and was followed down on both sides. No barrier was searched for between the gas, the bound state and a path's own start. A lower path, or another reaction altogether, may exist.", "warnings": "The optimiser's points go through the program's interface for dynamics, which can warn of a trajectory's energy whenever the search jumps to an unrelated structure. A real change of electronic state at a given structure shows against its single point, and is then listed as a doubt.", "states": "All of these are r²SCAN+rVV10's, unless a key names another method. An atom's number is its place in the cell, and a bonded neighbour is any atom within about 1.3 times the sum of the covalent radii, which at a saddle can be a mere contact. Energies count from the surface before the step, with any arriving gas far away. An imaginary wavenumber is from DFT's curvature along a direction that the optimiser's model gave, so its size is a lower limit. Where a molecule has no bound empty level, its LUMO is a state of its box. A d band's centre is taken from 10 eV below the Fermi level to 5 eV above. The dipole is the whole cell's, and is positive where its positive end is on top. Lists of vibrations hold the other atoms still, and so can give a smaller imaginary one. Positions are those of the molecule and the atoms that hold it, with the vacuum along +z."}, "known_errors": ["This method's transition states missed our check against measurements: r²SCAN+rVV10 put 18 of 19, mostly of small molecules on silicon and metals, lower against the gas than experiments do, and was off by 0.38 eV on average (76% of their mean size, or 3.7 decades in a rate at 250 °C), and rev-vdW-DF2 by 0.30 eV (59%). A second check judged r²SCAN+rVV10's mean errors by pass marks that we fixed beforehand. Its measurements are mostly of small molecules, and its desorptions mostly of weakly bound ones, near 200 K. The 55 free-energy barriers to desorption from metals were 22% off, mostly too high, which passes, but is no better than guessing one value for all (rev-vdW-DF2 was 30% off, mostly too low, and misses). Without Au and Ag r²SCAN+rVV10's error is 32%, which would miss. The 31 on bare oxides and graphite were 18% off, which passes (rev-vdW-DF2 was 29% off, and misses). The 20 prefactors of desorption were 1.5 decades off, mostly too high, which only just passes, but is no better than guessing one value for all. The 16 free-energy barriers to a first reaction on metals were 26% off, mostly too low, which misses (rev-vdW-DF2 was 26% off, mostly too low, and misses). The 14 free-energy barriers to a layer's decomposition on metals were 51% off, mostly too high, which misses, and is no better than guessing one value for all (rev-vdW-DF2 was 50% off, and misses). The worst was four times too high, in a perfect layer that left its fragments no free site, and 3 more layers gave no value. The 10 chances that a precursor reacts at a collision were 4.2 decades off, too high in 8, which misses, and is no better than guessing one value for all (rev-vdW-DF2 was 4.0 decades off, too high in 8, and misses). About half of those references are our estimates from the dose that saturates a face, whereas the calculation is for its best site. The 12 chances that H₂ or CH₄ reacts at a collision with a metal were 1.6 decades off, too high in 12, which passes (rev-vdW-DF2 was 1.0 decades off, too high in 10, and passes). The 43 full layers' densities were 27% off, which misses. On metals the outcome was right for 42 of 43 molecules that react on heating, and 18 of 27 that leave whole, which misses. Another 5 of its slowest cases hadn't ended. No rate was checked for a precursor of Mo, Ru or Hf, on a native oxide, or for any precursor on a layer.", "In r²SCAN+rVV10, 39 bound states moved by 0.02 eV on average (1% of the binding), and by 0.2 eV at most. The tops of 34 fastest reactions moved by 0.11 eV (11% of the barrier): four were lower by 0.1 to 0.5 eV, and three were higher, the worst by 0.8 and 1.2 eV. Once a slower reaction's top fell by 0.5 eV, which made it the fastest. Both searches share their potentials and their rules for sites, so they can miss the same path.", "Outside the rates, energies are electronic ones, extrapolated to no smearing, with no zero-point, thermal or entropy terms and no spin–orbit coupling. They hold for this slab and coverage, and the slab's size wasn't varied for this case.", "The face is one ideal slab, without steps, defects or impurities other than any that its description names, and it carries one such molecule in each cell.", "These are calculated steps on ideal slabs, and no forecast of whether or where a film grows, even where the methods agree. A rule that we built on such steps called 22 of 50 published cases of selective deposition rightly (44%), where always saying “no selectivity” gets 25."], "doubts": ["Some of these results are doubtful; see the notes after them."], "binding": {"value": {"quantity": "adsorption energy, which is negative where it binds. With its sign turned it's the barrier to desorption, if none lies in the way of adsorption", "eV": {"r²SCAN+rVV10": -1.85, "optB88-vdW": -1.5, "rev-vdW-DF2": -1.38, "RPBE": 0.35}, "agreement": "The slab's 3 methods with dispersion agree on the sign, and span 0.47 eV, or 25% of r²SCAN+rVV10's value. RPBE, without dispersion, has the opposite sign to r²SCAN+rVV10."}, "relaxed_poses_above_the_lowest_in_r²SCAN+rVV10_eV": "0.00 (not taken as whole), 0.00 (not taken as whole), 0.71, 1.38, 1.38, 1.39. These are the relaxations' own energies, before any search for a lower magnetic state.", "held_by": "1 bond between its C and the face's Pt", "shortest_distances_Å": {"its C to the face's Pt": 2.05}, "its_most_stretched_bond": "Ru–C, by 12%", "states": {"the surface alone": {"bonded_neighbours_Å": {"Pt57": "9 Pt at 2.78 to 2.79", "Pt62": "9 Pt at 2.78 to 2.79"}, "bader_charges_e": {"Pt57": -0.05, "Pt62": -0.05}, "work_function_eV": 5.82, "d_band_centres_from_the_fermi_level_eV": {"Pt57": -2.42, "Pt62": -2.42}, "dipole_e_Å": 0.0}, "the free molecule": {"bonded_neighbours_Å": {"Ru65": "10 C at 2.13 to 2.24", "C80": "H88 1.09, C81 1.43, C79 1.52, Ru65 2.16", "H89": "C81 1.08"}, "bader_charges_e": {"Ru65": 0.68, "C80": -0.11, "H89": 0.02}, "homo_lumo_gap_eV": {"r²SCAN+rVV10": 3.65}}, "the bound molecule": {"bonded_neighbours_Å": {"Pt57": "C80 2.05, 9 Pt at 2.79 to 2.93", "Pt62": "9 Pt at 2.75 to 2.81", "Ru65": "H88 1.88, 10 C at 2.12 to 2.41", "C80": "H88 1.20, C81 1.48, C79 1.54, Pt57 2.05, Ru65 2.41", "H89": "C81 1.09"}, "bader_charges_e": {"Pt57": 0.09, "Pt62": -0.09, "Ru65": 0.75, "C80": -0.08, "H89": 0.08, "sum over the atoms from the gas": 0.55}, "work_function_eV": 3.11, "dipole_e_Å": 1.59}}, "vibrations": {"method": "r²SCAN+rVV10, harmonic, with imaginary wavenumbers written as negative", "moving_atoms": "C12H14Ru", "zero_point_energy_less_the_reactants_eV": -0.04, "wavenumbers_per_cm": [3193, 3182, 3177, 3165, 3149, 3100, 3085, 3052, 3047, 3047, 3027, 3002, 2980, 2060, 1535, 1511, 1478, 1465, 1464, 1453, 1441, 1416, 1398, 1368, 1347, 1339, 1332, 1287, 1224, 1182, 1167, 1159, 1156, 1154, 1115, 1068, 1038, 1034, 1024, 1018, 1008, 999, 990, 982, 957, 951, 935, 910, 910, 894, 877, 871, 848, 820, 812, 776, 650, 643, 637, 619, 611, 530, 471, 436, 434, 404, 395, 378, 336, 299, 252, 210, 200, 148, 130, 112, 76, 40, 32, 27, -6]}, "positions_Å": "Pt57 5.55 6.41 13.02; Pt62 6.95 8.84 12.77; Ru65 7.14 6.00 16.75; C66 9.18 6.57 17.26; C67 9.33 5.78 16.09; C68 8.70 4.52 16.05; C69 8.02 3.99 17.18; C70 7.97 4.72 18.37; C71 8.52 6.03 18.40; H72 9.56 7.58 17.28; H73 9.83 6.17 15.21; H74 8.70 3.97 15.11; H75 7.53 3.03 17.10; H76 7.44 4.34 19.23; H77 8.40 6.65 19.29; C78 4.15 5.99 17.18; C79 4.07 6.26 15.68; C80 5.47 6.47 15.08; C81 6.19 7.60 15.72; C82 5.99 7.77 17.11; C83 5.36 6.67 17.78; H84 3.25 6.36 17.68; H85 4.20 4.92 17.37; H86 3.56 5.44 15.17; H87 3.50 7.18 15.47; H88 6.04 5.45 15.32; H89 6.76 8.32 15.14; H90 6.46 8.59 17.64; H91 5.42 6.66 18.86"}, "reactions": [{"sort": "scission of one of its C–H bonds", "equation": "Ru(C₆H₆)(chd) → C₁₂H₁₃Ru* + H*, by C–H scission", "reacting_bonds": {"where_the_path's_search_began": "at a C bonded to two C, one H and one Ru, with the molecule's H brought to a Pt atom bonded to nine Pt, and its C to a Pt atom bonded to nine Pt", "bonds_to_break": ["C80–H88"], "pairs_that_the_search_drew_together": ["H88–Pt60", "C80–Pt57"]}, "outcome": "Two saddles were found on the path. The product has a lower form, which a learned potential found and DFT relaxed, and the way to it wasn't calculated. The reaction energy is that form's.", "doubts": ["Some of these results are doubtful; see the notes after them."], "values": [{"quantity": "barrier, from the bound molecule to the highest saddle", "eV": {"r²SCAN+rVV10": 0.54, "optB88-vdW": 0.54, "rev-vdW-DF2": 0.56, "RPBE": 0.92}, "agreement": "The slab's 3 methods with dispersion span 0.02 eV, or 4% of r²SCAN+rVV10's value."}, {"quantity": "energy of the highest saddle, from the reactants apart", "eV": {"r²SCAN+rVV10": -1.31, "optB88-vdW": -0.95, "rev-vdW-DF2": -0.82, "RPBE": 1.27}, "agreement": "The slab's 3 methods with dispersion agree on the sign, and span 0.49 eV, or 37% of r²SCAN+rVV10's value. RPBE, without dispersion, has the opposite sign to r²SCAN+rVV10."}, {"quantity": "reaction energy with all the products on the surface, from the reactants apart", "eV": {"r²SCAN+rVV10": -3.32, "optB88-vdW": -2.5, "rev-vdW-DF2": -2.61, "RPBE": 0.37}, "agreement": "The slab's 3 methods with dispersion agree on the sign, and span 0.82 eV, or 25% of r²SCAN+rVV10's value. RPBE, without dispersion, has the opposite sign to r²SCAN+rVV10."}], "notes": ["In the potential, 1 of the 28 paths that were found reached the product with no saddle."], "states": [{"state": "the path's start", "is": "a minimum", "energy_eV": -1.85, "lengths_Å": {"C80–H88": 1.2, "H88–Pt60": 3.05, "C80–Pt57": 2.05}, "bonded_neighbours_Å": {"Pt57": "C80 2.05, 9 Pt at 2.79 to 2.93", "Pt60": "9 Pt at 2.76 to 2.80", "C80": "H88 1.20, C81 1.48, C79 1.54, Pt57 2.05, Ru65 2.41", "H88": "C80 1.20, Ru65 1.88"}, "bader_charges_e": {"Pt57": 0.09, "Pt60": -0.1, "C80": -0.08, "H88": -0.04, "sum over the atoms from the gas": 0.55}, "work_function_eV": 3.11, "dipole_e_Å": 1.59, "other_bonds_since_the_reactants": "Ru65–H88 formed"}, {"state": "saddle 1", "is": "a saddle", "energy_eV": -1.31, "lengths_Å": {"C80–H88": 1.23, "H88–Pt60": 2.57, "C80–Pt57": 2.03}, "imaginary_wavenumber_per_cm": 60, "bonded_neighbours_Å": {"Pt57": "C80 2.03, 9 Pt at 2.79 to 2.89", "Pt60": "9 Pt at 2.75 to 2.81", "C80": "H88 1.23, C81 1.48, C79 1.54, Pt57 2.03, Ru65 2.38", "H88": "C80 1.23, Ru65 1.82"}, "bader_charges_e": {"Pt57": 0.09, "Pt60": -0.09, "C80": -0.09, "H88": -0.04, "sum over the atoms from the gas": 0.52}, "work_function_eV": 3.4, "dipole_e_Å": 1.42, "other_bonds_since_the_reactants": "Ru65–H88 formed, and Ru65–C67 and Ru65–C68 parted"}, {"state": "intermediate 1", "is": "a minimum", "energy_eV": -2.14, "lengths_Å": {"C80–H88": 1.23, "H88–Pt60": 2.67, "C80–Pt57": 2.03}, "bonded_neighbours_Å": {"Pt57": "C80 2.03, 9 Pt at 2.77 to 2.88", "Pt60": "9 Pt at 2.75 to 2.83", "C80": "H88 1.23, C81 1.48, C79 1.53, Pt57 2.03, Ru65 2.33", "H88": "C80 1.23, Ru65 1.78"}, "bader_charges_e": {"Pt57": 0.09, "Pt60": -0.07, "C80": -0.1, "H88": -0.04, "sum over the atoms from the gas": 0.32}, "work_function_eV": 3.81, "dipole_e_Å": 1.18, "other_bonds_since_the_reactants": "Pt49–C67, Pt61–Ru65, Pt64–C68 and Ru65–H88 formed, and Ru65–C67 and Ru65–C68 parted"}, {"state": "saddle 2", "is": "a saddle", "energy_eV": -2.07, "lengths_Å": {"C80–H88": 1.51, "H88–Pt60": 2.43, "C80–Pt57": 2.01}, "imaginary_wavenumber_per_cm": 582, "bonded_neighbours_Å": {"Pt57": "C80 2.01, 9 Pt at 2.78 to 2.88", "Pt60": "9 Pt at 2.76 to 2.82", "C80": "C81 1.46, C79 1.53, Pt57 2.01, Ru65 2.27", "H88": "Ru65 1.67"}, "bader_charges_e": {"Pt57": 0.09, "Pt60": -0.06, "C80": -0.12, "H88": -0.06, "sum over the atoms from the gas": 0.31}, "work_function_eV": 3.79, "dipole_e_Å": 1.19, "other_bonds_since_the_reactants": "Pt49–C67, Pt61–Ru65, Pt64–C68 and Ru65–H88 formed, and Ru65–C67 and Ru65–C68 parted"}, {"state": "the path's end", "is": "a minimum", "energy_eV": -2.61, "lengths_Å": {"C80–H88": 2.56, "H88–Pt60": 1.74, "C80–Pt57": 1.97}, "bonded_neighbours_Å": {"Pt57": "C80 1.97, 9 Pt at 2.76 to 2.86", "Pt60": "H88 1.74, 9 Pt at 2.77 to 2.97, Ru65 3.00", "C80": "C81 1.42, C79 1.52, Pt57 1.97, Ru65 2.31", "H88": "Pt60 1.74, Ru65 1.78"}, "bader_charges_e": {"Pt57": 0.1, "Pt60": -0.03, "C80": -0.14, "H88": -0.11, "sum over the atoms from the gas": 0.32}, "work_function_eV": 3.64, "dipole_e_Å": 1.28, "other_bonds_since_the_reactants": "Pt49–C67, Pt60–Ru65, Pt61–Ru65, Pt64–C68 and Ru65–H88 formed, and Ru65–C67 and Ru65–C68 parted"}, {"state": "the settled product", "bonded_neighbours_Å": {"Pt57": "C80 1.95, 9 Pt at 2.73 to 2.96", "Pt60": "H88 1.68, Ru65 2.71, 9 Pt at 2.72 to 2.96", "C80": "C81 1.43, C79 1.52, Pt57 1.95, Ru65 2.37", "H88": "Pt60 1.68, Ru65 1.80"}, "bader_charges_e": {"Pt57": 0.12, "Pt60": -0.07, "C80": -0.13, "H88": -0.06}, "work_function_eV": 3.78, "dipole_e_Å": 1.19}], "vibrations_at_its_top": {"method": "r²SCAN+rVV10, harmonic, with imaginary wavenumbers written as negative", "moving_atoms": "C12H14PtRu", "zero_point_energy_less_the_reactants_eV": -0.1, "wavenumbers_per_cm": [3183, 3174, 3162, 3147, 3146, 3097, 3096, 3059, 3056, 3028, 3004, 2983, 2942, 1754, 1533, 1502, 1477, 1470, 1457, 1456, 1434, 1431, 1410, 1374, 1345, 1334, 1333, 1283, 1227, 1188, 1164, 1160, 1149, 1118, 1113, 1069, 1043, 1028, 1024, 1021, 1005, 997, 987, 959, 951, 930, 915, 910, 898, 880, 866, 852, 838, 832, 787, 724, 651, 646, 622, 598, 578, 526, 477, 460, 437, 428, 392, 321, 273, 243, 227, 211, 174, 146, 128, 111, 105, 103, 89, 78, 45, 40, 26, -77]}, "positions_Å": {"saddle 1": "Pt57 5.54 6.43 12.94; Pt60 6.93 3.99 12.82; Ru65 7.63 5.55 16.12; C66 9.72 5.90 16.86; C67 10.36 5.22 15.78; C68 9.90 3.96 15.42; C69 8.78 3.40 16.12; C70 8.42 3.89 17.38; C71 8.91 5.16 17.77; H72 10.04 6.90 17.11; H73 11.19 5.68 15.25; H74 10.51 3.30 14.78; H75 8.33 2.49 15.74; H76 7.74 3.34 18.02; H77 8.65 5.58 18.73; C78 4.77 5.45 17.12; C79 4.41 5.99 15.74; C80 5.70 6.30 14.96; C81 6.55 7.30 15.63; C82 6.65 7.18 17.04; C83 6.12 5.96 17.56; H84 4.02 5.73 17.86; H85 4.79 4.35 17.09; H86 3.80 5.28 15.19; H87 3.85 6.93 15.80; H88 6.26 5.20 14.99; H89 6.98 8.14 15.10; H90 7.24 7.89 17.62; H91 6.39 5.71 18.59", "the settled product": "Pt49 11.06 6.48 12.97; Pt52 12.42 3.97 12.86; Pt57 5.52 6.44 13.02; Pt60 6.89 3.91 12.86; Pt64 9.65 3.99 13.11; Ru65 7.93 5.23 14.98; C66 10.89 6.63 15.14; C67 12.03 5.81 14.86; C68 11.92 4.34 14.85; C69 10.53 3.82 15.07; C70 9.70 4.61 16.00; C71 9.78 6.03 15.88; H72 11.07 7.68 15.33; H73 13.02 6.24 14.98; H74 12.71 3.81 15.40; H75 10.52 2.75 15.29; H76 9.43 4.14 16.94; H77 9.48 6.65 16.72; C78 5.42 4.02 16.39; C79 4.72 5.13 15.61; C80 5.71 6.05 14.92; C81 6.63 6.70 15.81; C82 7.11 5.86 16.87; C83 6.80 4.48 16.78; H84 4.85 3.77 17.29; H85 5.47 3.11 15.79; H86 4.02 4.69 14.89; H87 4.13 5.76 16.28; H88 7.22 3.65 14.49; H89 6.95 7.73 15.70; H90 7.80 6.24 17.61; H91 7.35 3.81 17.44"}, "notes_on_the_results": {"doubts": ["At saddle 1 none of the step's own bonds is clearly forming or breaking: each is either well beyond a bond's length or little changed by the unstable mode, in which H74 moves most. So it's either a very loose saddle or that of another motion on the way, such as a group's turning. Values that rest on it are this path's, and a better path may lie lower.", "The program warned of the electronic state or energy of the surface before the step (unconfirmed nonmagnetic state).", "The program warned of the electronic state or energy of the path's start (unconfirmed nonmagnetic state).", "The program warned of the electronic state or energy of saddle 1 (unconfirmed nonmagnetic state).", "The program warned of the electronic state or energy of intermediate 1 (unconfirmed nonmagnetic state).", "The program warned of the electronic state or energy of saddle 2 (unconfirmed nonmagnetic state).", "The program warned of the electronic state or energy of the path's end (unconfirmed nonmagnetic state).", "The program warned of the electronic state or energy of the settled product (unconfirmed nonmagnetic state)."]}}], "other_sorts_that_were_searched": [{"sort": "scission of its Ru–chd bond", "equation": "Ru(C₆H₆)(chd) → Ru(C₆H₆)* + chd*", "outcome": "The potential ranked it behind those above, so DFT didn't follow it."}, {"sort": "scission of its Ru–C₆H₆ bond", "equation": "Ru(C₆H₆)(chd) → Ru(chd)* + C₆H₆*", "outcome": "Its path starts from a molecule that has already opened or lost a ligand, so it gives no barrier for the whole molecule."}], "rates": {"about": "Rates are by transition-state theory, from each named method's energies on r²SCAN+rVV10's structures, with a value for each temperature. The spread is the range of the methods' logarithms. rev-vdW-DF2 and optB88-vdW are close kin, so their agreement shows little. Gases are ideal, with their translation, rigid rotation, symmetry number and spin. Calculated vibrations are r²SCAN+rVV10's harmonic ones, of the whole molecule and of the surface's light atoms that it engages. A small imaginary one counts as real, and any under 50 cm⁻¹ is raised to that. Every site is taken to cover 0.2 nm², to match the calculated one, to ignore its neighbours and to trap each molecule that strikes it while it's empty. Desorption follows from that by detailed balance. “At once” marks a constant over kT/h, about 10¹³ s⁻¹, where this theory fails and no spread is given. A reaction's rate is how fast an unreacted site is converted for good, if that were its only reaction. A product can fall back until its by-product leaves, or until a further step uses it up, which is assumed to take a second. Only the time that a site spends unreacted is counted, so a rate can exceed that step's. An H atom that splits off an arriving molecule on a metal is assumed not to return. The rate includes the wait for a molecule, so it can't exceed the collisions, and methods that all reach that limit may still differ on the barrier. Tunnelling, other conformers and a weakly bound molecule's free gliding are left out, so the spread isn't the whole error. These are single steps on an ideal face, and not rates of growth.", "celsius": [150, 250, 350, 450], "gas_pressure_Pa": 10, "log10_collisions_with_a_site_per_second": [4.2, 4.2, 4.1, 4.1], "the_whole_molecule": {"vibrations": "calculated", "entropy_of_adsorption_J_per_mol_K_at_250_C_and_1_bar": -207, "desorption": {"log10_prefactor_per_second_at_250_C": 18.8, "arrhenius_activation_energy_eV_at_250_C": {"r²SCAN+rVV10": 1.81, "rev-vdW-DF2": 1.34, "optB88-vdW": 1.46}, "log10_rate_constant_per_second": {"r²SCAN+rVV10": [-2.8, 1.3, 4.1, 6.1], "rev-vdW-DF2": [2.7, 5.8, 7.9, 9.3], "optB88-vdW": [1.3, 4.7, 6.9, 8.5], "spread": [5.5, 4.5, 3.8, 3.2]}}, "log10_share_of_sites_taken_if_it_did_not_react": {"r²SCAN+rVV10": [0.0, 0.0, -0.3, -2.0], "rev-vdW-DF2": [0.0, -1.7, -3.8, -5.3], "optB88-vdW": [0.0, -0.6, -2.8, -4.4], "spread": [0.0, 1.7, 3.5, 3.3]}}, "reactions": [{"equation": "Ru(C₆H₆)(chd) → C₁₂H₁₃Ru* + H*, by C–H scission", "vibrations": "calculated", "over_its_transition_state_from_the_bound_molecule": {"log10_prefactor_per_second_at_250_C": 12.7, "arrhenius_activation_energy_eV_at_250_C": {"r²SCAN+rVV10": 0.5, "rev-vdW-DF2": 0.51, "optB88-vdW": 0.5}, "log10_rate_constant_per_second": {"r²SCAN+rVV10": [6.7, 7.9, 8.6, 9.2], "rev-vdW-DF2": [6.5, 7.7, 8.5, 9.1], "optB88-vdW": [6.7, 7.8, 8.6, 9.2], "spread": [0.2, 0.2, 0.1, 0.1]}}, "log10_reverse_rate_constant_per_second": {"r²SCAN+rVV10": [-10.5, -5.8, -2.6, -0.2], "rev-vdW-DF2": [-7.9, -3.6, -0.8, 1.3], "optB88-vdW": [-5.1, -1.4, 1.2, 3.0], "spread": [5.4, 4.4, 3.8, 3.2]}, "log10_chance_that_a_colliding_molecule_reacts_before_it_leaves": {"r²SCAN+rVV10": [0.0, 0.0, 0.0, 0.0], "rev-vdW-DF2": [0.0, 0.0, -0.1, -0.4], "optB88-vdW": [0.0, 0.0, 0.0, -0.1], "spread": [0.0, 0.0, 0.1, 0.4]}, "log10_rate_per_site_per_second": {"r²SCAN+rVV10": [4.2, 4.2, 4.1, 4.1], "rev-vdW-DF2": [4.2, 4.1, 4.0, 3.6], "optB88-vdW": [4.2, 4.2, 4.1, 4.0], "spread": [0.0, 0.1, 0.1, 0.5]}}]}, "notes_on_the_results": {"doubts": ["The lowest pose, at -2.98 eV in r²SCAN+rVV10, has one of the molecule's own bonds open. It isn't taken as the bound molecule, as a reaction's path opens such a bond on its way. That can be easy, and a molecule that settles in that pose is held more firmly, and may face higher barriers, than is given.", "No result was reached for scission of its Ru–C₆H₆ bond, which might be fast.", "The program warned of the electronic state or energy of the surface alone (unconfirmed nonmagnetic state).", "The program warned of the electronic state or energy of the bound molecule (unconfirmed nonmagnetic state)."]}, "run_times": ["placing of the adsorbate's starts, by geometry alone: 5 s on 4 vCPUs (Intel Xeon).", "relaxations with a learned potential, and not DFT, 2 runs (91 atoms): 2 to 28 s each on one shared H100.", "anneals by molecular dynamics, and relaxations with a learned potential, and not DFT, 3 runs (91 atoms): 31 to 63 s each on one shared H100.", "search for poses with the learned potential PET-MAD-S 1.6.0 and D3 (91 atoms): 1,017 s on 16 vCPUs (AMD EPYC).", "r²SCAN+rVV10 relaxation, with the learned potential PET-MAD choosing the steps, 9 runs (64 to 91 atoms): 112 to 1,488 s each on 16 vCPUs (AMD EPYC, Intel Xeon).", "r²SCAN+rVV10 single point, with a search for lower electronic states, 13 runs (64 to 91 atoms): 1,765 to 8,982 s each on 16 vCPUs (AMD EPYC, Intel Xeon).", "r²SCAN+rVV10 relaxation of a molecule in the DFT code, with the learned potential PET-MAD choosing the steps (27 atoms): 80 s on 16 vCPUs (Intel Xeon).", "r²SCAN+rVV10 single point of a molecule in the DFT code, with a search for lower electronic states (27 atoms): 63 s on 16 vCPUs (AMD EPYC).", "search for the step's paths with the learned potential PET-MAD and D3(BJ), 3 runs (91 atoms): 2,462 to 5,313 s each on 32 vCPUs (AMD EPYC).", "r²SCAN+rVV10 search for saddles and their ends in the DFT code, with the learned potential PET-MAD choosing the steps, 2 runs (91 atoms): 7,196 to 17,827 s each on 32 vCPUs (AMD EPYC, Intel Xeon).", "r²SCAN+rVV10 search for saddles and their ends in the DFT code, with the learned potential PET-MAD choosing the steps, 4 runs (91 atoms): 6,841 to 22,883 s each on 16 vCPUs (AMD EPYC).", "rev-vdW-DF2 single point, with a search for lower electronic states, 3 runs (64 to 91 atoms): 295 to 1,086 s each on 16 vCPUs (AMD EPYC, Intel Xeon).", "optB88-vdW single point, with a search for lower electronic states, 3 runs (64 to 91 atoms): 292 to 1,633 s each on 16 vCPUs (AMD EPYC, Intel Xeon).", "RPBE single point, with a search for lower electronic states, 3 runs (64 to 91 atoms): 306 to 772 s each on 16 vCPUs (AMD EPYC).", "rev-vdW-DF2 single point of a molecule in the DFT code, with a search for lower electronic states (27 atoms): 22 s on 16 vCPUs (AMD EPYC).", "optB88-vdW single point of a molecule in the DFT code, with a search for lower electronic states (27 atoms): 36 s on 16 vCPUs (AMD EPYC).", "RPBE single point of a molecule in the DFT code, with a search for lower electronic states (27 atoms): 18 s on 16 vCPUs (AMD EPYC).", "rev-vdW-DF2 single points on 3 structures in the DFT code, with a search for lower electronic states (91 atoms): 2,522 s on 32 vCPUs (Intel Xeon).", "optB88-vdW single points on 3 structures in the DFT code, with a search for lower electronic states (91 atoms): 909 s on 32 vCPUs (AMD EPYC).", "RPBE single points on 3 structures in the DFT code, with a search for lower electronic states (91 atoms): 2,347 s on 32 vCPUs (Intel Xeon).", "rev-vdW-DF2 single points on 5 structures in the DFT code, with a search for lower electronic states (91 atoms): 2,315 s on 16 vCPUs (AMD EPYC).", "optB88-vdW single points on 5 structures in the DFT code, with a search for lower electronic states (91 atoms): 5,459 s on 16 vCPUs (Intel Xeon).", "RPBE single points on 5 structures in the DFT code, with a search for lower electronic states (91 atoms): 3,130 s on 16 vCPUs (AMD EPYC).", "r²SCAN+rVV10 force constants by finite differences in the DFT code, 20 runs (27 to 91 atoms): 361 to 6,196 s each on 16 vCPUs (AMD EPYC, Intel Xeon)."]}